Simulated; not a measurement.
{"formula": "InAlTe3", "space_group": "Cc", "property": "refractive index and optical absorption", "method": {"name": "r²SCAN+rVV10 by independent particles, moved to HSE06's gap, without excitons, local fields, phonons or spin–orbit coupling", "program": "dft", "known_error": "In our tests on 54 crystals with direct gaps over 1.2 eV, it missed the refractive index measured below the gap by 3% on average, while Abbe numbers were about a quarter too high, and absorption near the edge was often only half the measured."}, "notes": ["If p, d or f levels of Te form a band edge, spin–orbit coupling mixes them, which can shrink the spread between polarisations.", "The onsets share the error of HSE06's gap. In our tests on 150 semiconductors to which it gave 1 to 4 eV, HSE06 missed the measured gap by 0.3 eV on average, and was up to about 1 eV too narrow in ionic ones.", "The remaining notes are on the crystal's structure and ground state.", "The gap in r²SCAN+rVV10 is typically 20 to 30% too narrow, by our tests.", "With spin–orbit coupling a gap in r²SCAN+rVV10 is usually too narrow, so it needn't be nearer the real one than the gap without."], "caution": "Some of these results are doubtful; see the notes after them.", "structure": {"cell": {"a": 7.405, "b": 13.027, "c": 7.349, "beta": 106.73}, "sites": [["In", "4a", 0, 0.2481, 0], ["Al", "4a", 0.0296, 0.4167, 0.5079], ["Te", "4a", 0.3629, 0.0712, 0.6335], ["Te", "4a", 0.3873, 0.4259, 0.6466], ["Te", "4a", 0.4001, 0.2603, 0.0996]], "relaxed_in": "r²SCAN+rVV10", "starting_structure": "a calculated one, made by putting other elements into a structure from the Materials Project or the Crystallography Open Database and relaxing it with the learned potential PET-OMat"}, "values": {"refractive_index_at_long_wavelengths": 2.88, "electronic_permittivity": 8.27, "refractive_index_at_589_nm": 3.63, "refractive_index_at_589_nm_by_polarisation": {"nearly perpendicular to the bc plane": 3.33, "along b": 3.46, "at 4° from c": 4.06}, "birefringence_at_long_wavelengths": 0.095, "birefringence_at_589_nm": 0.722, "abbe_number": null, "onset_of_direct_absorption_at_1_per_μm_eV": 1.94, "onset_above_band_gap_eV": 0.33, "onset_of_direct_absorption_at_10_per_μm_eV": 2.23, "direct_absorption_at_589_nm_per_μm": 5.2, "efficiency_of_an_ideal_solar_cell_0.5_μm_thick_by_direct_absorption_percent": 19.4}, "ground_state": {"method": "r²SCAN+rVV10", "program": "dft", "energy_above_hull_meV_per_atom": 0, "magnetic_order": "none"}, "notes_on_the_results": {"notes": ["Every transition is moved up by 0.35 eV, which makes the least direct gap 1.86 eV, as in HSE06. The band gap in HSE06 is 1.61 eV, and without phonons nothing is absorbed between the two.", "The transition across r²SCAN+rVV10's least direct gap, at Γ, is allowed: its Kane energy 2|p|²/m is 2.50 eV, as a mean over polarisations.", "Some polarisation reaches 1 per μm at 1.88 eV, and at 2.15 eV all of them do, a spread of 0.27 eV. The first polarisation lies at 4° from c and the last nearly perpendicular to the bc plane, 89° apart.", "Up to 9 eV, the mean ε₂, smoothed, has a peak of 13 at 5.0 eV.", "Light of 589 nm lies above the direct gap, so the index there is the real part of a complex one, which we haven't tested and which can change fast with the wavelength. The mean index rises by 0.0856 from 656 to 486 nm, for an Abbe number of 30.7, which doesn't count, since the crystal absorbs at or near those wavelengths.", "Sunlight (AM1.5G) offers 25.3 mA/cm² above the band gap of 1.61 eV, of which a film 500 nm thick on a mirror, with no reflection at its front, absorbs 16.3 by direct transitions. With only the radiative loss of a perfect absorber with that gap, a film's efficiency would be 19.4%.", "Spin–orbit coupling, which is left out, narrows the least direct gap by 0.20 eV, and may move the onsets by as much. The absorption at 589 nm could then be much stronger."]}, "run_times": {"this_property": ["HSE06 single point with band energies (10 atoms, 45 k-points, bands at 6 k-points): 70 s on 16 vCPUs (Intel Xeon).", "r²SCAN+rVV10 single point with independent-particle optics, 2 runs (10 atoms, 60 k-points): 54 s (1 k-point for the optics, 21 empty bands) and 12 min (59 empty bands) on 4 vCPUs (AMD EPYC).", "Together these used 69 vCPU-minutes."]}}